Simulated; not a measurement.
{"formula": "AgSbSe2F6", "space_group": "C2/c", "property": "band gap", "method": {"name": "HSE06, without phonons or spin–orbit coupling, but for the values that name the coupling", "program": "dft", "known_error": "In our tests on 80 compounds of Cu or Ag, HSE06 missed the measured gap by 0.35 eV on average, and was usually too narrow."}, "notes": ["The change that spin–orbit coupling makes to the gap is from HSE06 made self-consistent with it."], "values": {"band_gap_eV": 2.78, "gap_type": "direct", "valence_top_at": "Γ", "conduction_bottom_at": "Γ", "least_direct_gap_eV": 2.78, "band_gap_with_spin_orbit_eV": 2.75, "least_direct_gap_with_spin_orbit_eV": 2.75}, "structure": {"cell": {"a": 21.846, "b": 10.665, "c": 10.721, "beta": 118.8}, "sites": [["Ag", "4e", 0, 0.026, 0.25], ["Ag", "8f", 0.1686, 0.4756, 0.6555], ["Sb", "4c", 0.25, 0.25, 0], ["Sb", "4d", 0.25, 0.25, 0.5], ["Sb", "4e", 0, 0.4749, 0.25], ["Se", "8f", 0.0461, 0.1727, 0.6067], ["Se", "8f", 0.0673, 0.1616, 0.0873], ["Se", "8f", 0.1045, 0.0285, 0.5332], ["F", "4e", 0, 0.2974, 0.25], ["F", "4e", 0, 0.6524, 0.25], ["F", "8f", 0.0519, 0.4764, 0.4518], ["F", "8f", 0.0846, 0.474, 0.2407], ["F", "8f", 0.1653, 0.2874, 0.5024], ["F", "8f", 0.1694, 0.1514, 0.8953], ["F", "8f", 0.1931, 0.3803, 0.0102], ["F", "8f", 0.2056, 0.1182, 0.3692], ["F", "8f", 0.2251, 0.3644, 0.3469], ["F", "8f", 0.2397, 0.3202, 0.8277]], "relaxed_in": "r²SCAN", "starting_structure": "a measured one from the Crystallography Open Database"}, "ground_state": {"method": "r²SCAN", "program": "dft", "energy_above_hull_meV_per_atom": 0, "band_gap_eV": 1.99, "band_gap_with_spin_orbit_eV": 1.98, "magnetic_order": "none"}, "run_times": {"this_property": ["HSE06 single point with band energies (60 atoms, 6 k-points, bands at 5 k-points): 70 s on 32 vCPUs (AMD EPYC).", "HSE06 single point (60 atoms, 6 k-points): 36 s on 32 vCPUs (AMD EPYC).", "HSE06+SOC single point (60 atoms, 6 k-points): 4.9 min on 32 vCPUs (AMD EPYC).", "Together these used 3.5 vCPU-hours."]}}